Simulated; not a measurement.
{"fragment": "RhCl(CO)", "formula": "RhCOCl", "covered_by": "Cl*, 4 in the cell, or 4.0 a nm²", "face": "RhAl(110)", "about": "Part of a network of reactions for the thermal atomic layer deposition of RhAl on itself. The slab was cut from the crystal at rev-vdW-DF2's lattice (a = 2.990 Å), and is 6.4 Å thick, with its lowest 50% of atoms held and Al and Rh outermost. In rev-vdW-DF2 it had the lowest surface energy of 8 endings of 5 low-index faces that aren't polar, each in its smallest cell, at chemical potentials midway between those of the film's equilibria with its two neighbouring solids. In rev-vdW-DF2's tests of this slab with Cl, CO and an adatom, a finer k-mesh than the energies' moved an energy of adsorption by up to 0.04 eV (2.3%), a wider cell (where the site was the same) by 0.009 eV (0.5%), and more held layers by 0.06 eV (3.7%), where the percentages are of those energies' mean size.", "method": "Plane-wave PAW DFT in our DFT code. rev-vdW-DF2 made the structures and vibrations, from starts that learned potentials proposed, and r²SCAN+rVV10, optB88-vdW and RPBE are single points on those structures. optB88-vdW is close kin to rev-vdW-DF2, so their agreement shows little. RPBE has no dispersion, so it binds large fragments too weakly, to the slab and to each other. A star marks what is adsorbed. Energies are electronic, with no zero-point energy unless they say so. PET-MAD ran with D3 dispersion. The slab is Al32Rh32, with its lowest 32 atoms held, in a cell of 1.01 nm² by 22.5 Å, with a dipole correction. Its k-mesh is 2×2 shifted for structures and 3×3 for energies, which are extrapolated from a Gaussian smearing of 0.2 eV. Each energy had a search for lower electronic states. rev-vdW-DF2's also tested for a magnet, and the other methods have spin only where it found one. In a bond or a structure the slab's atoms are marked (s) and the layer's (l), and z is from the slab's highest atom under the layer alone. Atoms count as bonded within 1.22 times the sum of their covalent radii plus 0.1 Å, and hollows of different stacking aren't told apart. Wavenumbers are with the slab held still, so by the reduced mass the stretch of a bond to one of its atoms is too low, by up to about half where that atom is much the lighter. The layer is held still too, so the stretch of a heavy atom's bond to one of its light atoms can be several times too low. The layer's copies are spectators, and whatever the equation names is added to them. Every structure has that same count, which stay whole on the slab but are arranged anew, and its energy is taken against the layer alone, as its own search arranged it, which needn't be the lowest way. What is added can squeeze the spectators into the rest of a small cell, which can cost more than on a wide face at this coverage. Only a metal atom that is added, bare or in a complex, may bond to spectators, and not if one of its ligands is their like. Any other bond to one counts as another species, and so as another step. Whether such a layer would form, or last at a process's temperature, isn't tested here.", "the_layer_alone_in_rev-vdW-DF2": {"copies_by_their_bonds": {"Cl to 1 Al and 2 Rh": 4}}, "known_errors": ["Against 9 binding energies of H, O and small molecules on Ru, Rh and Ir, derived from measurements, the mean absolute error was 0.33 eV (29% of the mean size) in rev-vdW-DF2, 0.49 (43%) in r²SCAN+rVV10, 0.33 (29%) in optB88-vdW and 0.29 (25%) in RPBE. In rev-vdW-DF2, all of them were too strong. RPBE's error is mostly that of NH₃ and two alkanes, which it binds too weakly or not at all. In rev-vdW-DF2, 7 differences between them of over 0.2 eV (0.61 on average) were 25% off, and 100% had the right sign. So rev-vdW-DF2 missed our pass mark (0.2 eV and 25%, with differences under 50% off and 85% right in sign). Trends between faces are barely tested. No measured case had a halogen, a precursor or a large ligand, or was on Mo or a compound.", "In all 26 whole reactions that were checked against tabulated enthalpies (of metal halides, carbonyls and RuO₄), all four methods put the way from the gaseous precursor to the film too far uphill, by a mean 1.6 to 1.9 eV a molecule (47% to 57% of the mean size). Their spread doesn't show this error, and how it's shared among the steps is unknown.", "That check is of clean faces. Among spectators only two values were checked, water's binding among O on Ru and CO's barrier to burning among O on Rh (with 0.44 of a layer, against the measured 0.5), and the mean absolute error was 0.18 eV (20% of the mean size) in rev-vdW-DF2, 0.33 (37%) in r²SCAN+rVV10, 0.18 (21%) in optB88-vdW and 0.27 (30%) in RPBE. These are too few for a pass.", "A lower arrangement may exist. A fragment that is no step's reactant has seldom had such a start.", "Of 161 random states and tops on covered faces, a search twice as long from another seed found one lower by over 0.1 eV for 29 (18%), by 1.12 eV at most, and only a higher one for 25. It found one for 1 of the 2 that had none.", "In 14 random cases with no spin in the narrower cells, VASP's r²SCAN+rVV10 gave the saddles' heights over their two ends within 0.008 eV of this program's on average (1.0% of their mean size), and 0.04 eV at worst."], "search": "The learned potential PET-MAD relaxed 72 starts, and then 32 changes to the lowest. Some were set aside, as it bonded to a spectator (16 starts). Another learned potential relaxed the lowest again. DFT relaxed 4 of the proposed structures.", "reaction": "Rh(solid) + CH4(g) + H2O(g) + HCl(g) → RhCl(CO)* + 3.5 H2(g)", "its_energy_eV": {"covered": {"rev-vdW-DF2": 0.39, "r²SCAN+rVV10": 0.6, "optB88-vdW": 0.14, "RPBE": 1.08, "range": "0.94 eV, 170% of their mean size (0.46 eV without RPBE)", "signs": "agree"}, "clean": {"rev-vdW-DF2": 0.15, "r²SCAN+rVV10": 0.22, "optB88-vdW": -0.02, "RPBE": 0.76}}, "rise_from_the_clean_face_eV": {"rev-vdW-DF2": 0.24, "r²SCAN+rVV10": 0.38, "optB88-vdW": 0.16, "RPBE": 0.33, "range": "0.22 eV, 79% of their mean size (0.22 eV without RPBE)", "signs": "agree"}, "in_rev-vdW-DF2": {"bonded": "Rh to 2 Al and 2 Rh; C to 1 Rh; Cl to 1 Rh", "bonded_on_the_clean_face": "Rh to 2 Al and 2 Rh; C to 1 Rh; Cl to 1 Rh", "bonds_to_the_slab_Å": {"Rh1–Al(s)": [2.39, 2.39], "Rh1–Rh(s)": [2.73, 2.93], "C2–Rh(s)": [2.1], "Cl4–Rh(s)": [2.58]}, "own_bonds_Å": {"Rh1–C2": 1.95, "C2–O3": 1.18, "Rh1–Cl4": 2.32}, "bader_charge_e": -1.27, "bader_charges_e": {"Rh1": -0.56, "C2": 0.82, "O3": -1.08, "Cl4": -0.46}, "work_function_eV": {"the_layer_alone": 5.12, "with_it": 5.75}, "wavenumbers_cm-1": "58 68 94 133 134 173 206 288 329 428 460 1836", "to_the_nearest_spectators_Å": ["O3–Cl(l) 3.41", "O3–Cl(l) 3.46", "Rh1–Cl(l) 3.93"], "structure_Å": "Rh1 0.00 0.00 1.78; C2 1.59 -1.07 2.07; O3 2.21 -1.46 3.00; Cl4 -1.80 1.27 2.51; Al(s) -0.98 -1.23 -0.02; Al(s) 0.80 1.32 -0.04; Rh(s) -1.87 1.31 -0.06; Rh(s) 1.69 -1.19 -0.02; Cl(l) 3.56 -4.40 1.91; Cl(l) 5.51 -1.15 2.02; Cl(l) 2.95 2.58 2.00"}, "run_times": ["a search for a fragment's layers with the learned potential PET-MAD (80 atoms): 2,173 s on 16 vCPUs (AMD EPYC).", "anneals by molecular dynamics, and relaxations with a learned potential, and not DFT (68 atoms): 109 s on one shared H100.", "relaxations with a learned potential, and not DFT, 2 runs (68 to 72 atoms): 1 s each on one shared H100.", "rev-vdW-DF2 relaxation of a slab in our DFT code, 9 runs (68 to 72 atoms): 37 to 146 s each on 16 vCPUs (AMD EPYC, Intel Xeon).", "rev-vdW-DF2 single point on a slab in our DFT code, with a search for lower electronic states, 3 runs (68 to 72 atoms): 16 to 318 s each on 16 vCPUs (AMD EPYC, Intel Xeon).", "a search for a fragment's poses with the learned potential PET-MAD (68 atoms): 275 s on 16 vCPUs (AMD EPYC).", "a search for a fragment's poses among spectators with the learned potential PET-MAD (72 atoms): 224 s on 16 vCPUs (AMD EPYC).", "r²SCAN+rVV10 single point on a slab in our DFT code, with a search for lower electronic states, 2 runs (68 to 72 atoms): 106 to 116 s each on 16 vCPUs (AMD EPYC).", "optB88-vdW single point on a slab in our DFT code, with a search for lower electronic states, 2 runs (68 to 72 atoms): 51 to 57 s each on 16 vCPUs (Intel Xeon).", "RPBE single point on a slab in our DFT code, with a search for lower electronic states, 2 runs (68 to 72 atoms): 20 to 39 s each on 16 vCPUs (AMD EPYC).", "rev-vdW-DF2 force constants of an adsorbate by finite differences in our DFT code (72 atoms): 298 s on 16 vCPUs (Intel Xeon)."]}